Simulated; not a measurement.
{"formula": "SrCa8Sb6", "space_group": "R-3", "property": "relaxed structure and formation energy", "method": {"name": "r²SCAN+rVV10", "program": "dft", "known_error": "On compounds with a large volume per atom in our tests, it missed measured formation enthalpies by 0.06 eV per atom and volumes by 1.7% on average. Its competing phases and elements may have used one too. Put on one zero, their energies agreed within 0.13 meV per atom in nine of ten, but about one magnetic run in fifty ended in another state."}, "notes": ["A learned potential took the relaxation's first steps, and DFT finished it. No distortion of lower symmetry was looked for, except any that an order of spins or orbitals brings, so the crystal may be unstable against one.", "The values with spin–orbit coupling rest on a further run, with no atom moved. All the others leave it out.", "The hull is built from a list of measured and predicted phases of these elements, in the same method. Most of those were relaxed by a learned potential and then loosely by DFT, which in a few left the potential's cell as it was.", "A label such as Ca1 counts that element's sites, in the structure's order.", "Our list of phases has no other structure of this formula, so none was compared.", "The gap in r²SCAN+rVV10 is typically 20 to 30% too narrow, by our tests."], "structure": {"cell": {"a": 8.846, "c": 22.796}, "sites": [["Sr", "3a", 0, 0, 0], ["Ca", "6c", 0, 0, 0.3331], ["Ca", "18f", 0.0011, 0.3322, 0.1151], ["Sb", "18f", 0.0009, 0.3378, 0.924]], "relaxed_in": "r²SCAN+rVV10", "before_relaxation": {"source": "a calculated one from the Alexandria database", "space_group": "R-3", "cell": {"a": 8.924, "c": 22.896}, "sites": [["Sr", "3a", 0, 0, 0], ["Ca", "6c", 0, 0, 0.3331], ["Ca", "18f", 0.001, 0.3322, 0.1148], ["Sb", "18f", 0.0008, 0.3379, 0.9243]]}}, "values": {"formation_energy_eV_per_atom": -1.201, "energy_above_hull_meV_per_atom": 25, "cohesive_energy_eV_per_atom": 3.63, "band_gap_eV": 1.3, "gap_is_direct": false, "least_direct_gap_eV": 1.68, "density_g_per_cm3": 3.67, "volume_Å3_per_atom": 34.33, "magnetic_order": "none", "formation_energy_with_spin_orbit_eV_per_atom": -1.201, "band_gap_with_spin_orbit_eV": 1.25, "least_direct_gap_with_spin_orbit_eV": 1.62, "dimensions_of_bonding": 3, "is_polar": false, "nearest_neighbours_Å": {"Ca–Sb": 3.06, "Sr–Sb": 3.45}, "neighbours": {"Sr": "6 Sb at 3.45 Å and 6 Ca at 3.94 Å", "Ca1": "6 Sb (3 at 3.40 and 3 at 3.41 Å) and 6 Ca at 3.95 Å", "Ca2": "4 Sb (1 at 3.06, 2 at 3.09 and 1 at 3.24 Å), 5 Ca (3 at 3.77 and 2 at 3.95 Å) and 1 Sr at 3.94 Å", "Sb": "6 Ca at 3.06 to 3.41 Å and 1 Sr at 3.45 Å"}, "lowest_mixture_of_other_formulas": [{"formula": "Ca16Sb11", "space_group": "P-42_1m", "share_of_atoms": 0.514, "formation_energy_eV_per_atom": -1.224, "structure_is_from": "Alexandria"}, {"formula": "SrCa2Sb2", "space_group": "P-3m1", "share_of_atoms": 0.333, "formation_energy_eV_per_atom": -1.244, "structure_is_by_analogy": true}, {"formula": "Ca5Sb3", "space_group": "Pnma", "share_of_atoms": 0.152, "formation_energy_eV_per_atom": -1.196, "structure_is_from": "the Materials Project"}], "energy_above_that_mixture_meV_per_atom": 25}, "notes_on_the_results": {"notes": ["The formation energy is relative to fcc Sr (ferromagnetic in r²SCAN+rVV10, unlike the real metal; the moments lower it by about 8 meV per atom), fcc Ca and rhombohedral Sb.", "The relaxed crystal is itself among the listed phases, one from Alexandria.", "No moments survive from a start with parallel spins.", "The band gap is indirect, from Γ to the zone-boundary point k = (0, 0.5, 1). The least direct gap lies at a point near k = (0, 0, 0.2). Here k is in the reciprocal axes of the conventional cell."]}, "run_times": {"relaxation_and_ground_state": ["The learned potential PET-MAD, first guess at the structure, which DFT may not use (15 atoms): 10 s on 4 vCPUs (AMD EPYC).", "r²SCAN+rVV10 single point, 2 runs (15 atoms): 8 s (16 k-points) and 19 s (25 k-points, spin-polarised) on 4 vCPUs (AMD EPYC).", "r²SCAN+rVV10 single point (15 atoms, 98 k-points): 11 s on 16 vCPUs (AMD EPYC).", "r²SCAN+rVV10 relaxation (15 atoms, 25 k-points, 4 steps): 8 s on 16 vCPUs (AMD EPYC).", "r²SCAN+rVV10 single point with band energies, 2 runs (15 atoms, 25 k-points): 11 s (bands at 44 k-points) and 12 s (bands at 32 k-points) on 16 vCPUs (AMD EPYC).", "r²SCAN+rVV10 single point with band energies (15 atoms, 25 k-points, bands at 7 k-points): 16 s on 4 vCPUs (AMD EPYC).", "r²SCAN+rVV10+SOC single point with band energies (15 atoms, 16 k-points, bands at 11 k-points): 19 s on 16 vCPUs (AMD EPYC).", "Together these used 20 vCPU-minutes."]}}